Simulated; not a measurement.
{"formula": "Ba2Pd4AgGa3", "space_group": "P-4m2", "property": "Bader charges", "method": {"name": "r²SCAN, with Bader's analysis of the density", "program": "our DFT code", "known_error": "In our tests on over 100 crystals, our DFT code's and VASP's mean charges of an element differed by 0.01 e in the median, and by about 0.3 e at most, in perchlorates, where our DFT code's match a calculation with all the electrons."}, "notes": ["Sites are numbered by element in the order of the structure's list, and are given only where an element's atoms differ by 0.05 e or more.", "A Bader charge is not an oxidation state: in a salt it's usually smaller, and in an alloy it also counts how the atoms share the space.", "Our own script averages the atoms' charges, and gives any maximum of the density on a bond between two like atoms of a non-metal or metalloid to those atoms.", "Electrons between the atoms, as in an electride, count as an atom's unless the density has a maximum there."], "structure": {"cell": {"a": 4.536, "c": 10.478}, "sites": [["Ba", "2g", 0, 0.5, 0.248], ["Pd", "1a", 0, 0, 0], ["Pd", "1b", 0.5, 0.5, 0], ["Pd", "2g", 0, 0.5, 0.6416], ["Ag", "1c", 0.5, 0.5, 0.5], ["Ga", "1d", 0, 0, 0.5], ["Ga", "2g", 0, 0.5, 0.8886]], "relaxed_in": "r²SCAN", "starting_structure": "a calculated one from the Alexandria database"}, "values": {"mean_charges_e": {"Ba": 1.28, "Pd": -0.75, "Ag": -0.18, "Ga": 0.2}, "charges_of_unlike_sites_e": {"Pd1": -0.72, "Pd2": -0.7, "Pd3": -0.78, "Ga1": 0.14, "Ga2": 0.23}, "mean_basin_volumes_Å3": {"Ba": 25.0, "Pd": 23.0, "Ag": 20.8, "Ga": 17.6}}, "ground_state": {"method": "r²SCAN", "program": "our DFT code", "energy_above_hull_meV_per_atom": 74, "magnetic_order": "none"}, "run_times": {"this_property": ["Our DFT code, r²SCAN single point with Bader charges (10 atoms, 384 k-points): 48 s on 4 vCPUs (AMD EPYC)."]}}